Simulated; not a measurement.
{"formula": "Cu2InIrO6", "space_group": "C2/c", "property": "relaxed structure and formation energy", "method": {"name": "r²SCAN", "program": "our DFT code", "known_error": "On oxides and halides in our tests, it missed measured formation enthalpies by 0.07 eV per atom and volumes by 1% on average. Its competing phases and elements may have used any of our builds. Put on one zero, their energies agreed within 0.13 meV per atom in nine of ten, but about one magnetic run in fifty ended in another state."}, "notes": ["A learned potential took the relaxation's first steps, and DFT finished it. No distortion of lower symmetry was looked for, except any that an order of spins or orbitals brings, so the crystal may be unstable against one.", "The values with spin–orbit coupling rest on a further run, with no atom moved and the spins started along c. All the others leave it out. In our tests on six compounds, our DFT code and VASP differed by 0.01 eV per atom on average in the coupling's effect on the formation energy.", "The hull is built from a list of measured and predicted phases of these elements, in the same method. Most of those were relaxed by a learned potential and then loosely by DFT, which in a few left the potential's cell as it was.", "In our tests the cohesive energies of 22 transition metals missed by 0.4 eV per atom on average, and a compound carries its elements' errors in proportion.", "A label such as O1 counts that element's sites, in the structure's order.", "Our list of phases has no other structure of this formula, so none was compared.", "r²SCAN binds monovalent Cu in oxides too weakly against divalent Cu and the metal, by about 0.1 eV for each Cu atom in our test against measurement. So it makes Cu₂O unstable against CuO and Cu, though the real one is stable.", "Without a U, r²SCAN can turn an insulating oxide or halide with moments into a metal.", "r²SCAN can give a metal moments that are too large, or that the real one lacks, and can choose the wrong order."], "caution": "Some of these results are doubtful; see the notes after them.", "values": {"formation_energy_eV_per_atom": -0.954, "energy_above_hull_meV_per_atom": 117, "cohesive_energy_eV_per_atom": 4.39, "band_gap_eV": 0.0, "states_at_fermi_level_per_eV_per_atom": 0.18, "unenhanced_sommerfeld_coefficient_mJ_per_K2_per_mol_of_atoms": 0.43, "density_g_per_cm3": 7.51, "volume_Å3_per_atom": 11.73, "magnetic_order": "antiferromagnetic", "kind_of_order_is_decided_in_this_method": true, "net_moment_μB_per_formula_unit": 0.0, "formation_energy_with_spin_orbit_eV_per_atom": -0.965, "band_gap_with_spin_orbit_eV": 0.0, "states_at_fermi_level_with_spin_orbit_per_eV_per_atom": 0.21, "dimensions_of_bonding": 3, "is_polar": false, "nearest_neighbours_Å": {"Cu–O": 1.89, "Ir–O": 1.89, "In–O": 2.15}, "neighbours": {"Cu": "4 O at 1.89 to 2.02 Å [CuO₄ tetrahedron, angles 100 to 122°]", "In": "6 O (2 at 2.15, 2 at 2.17 and 2 at 2.21 Å) [InO₆ octahedron, angles 75 to 100°]", "Ir": "6 O (2 at 1.89, 2 at 1.93 and 2 at 2.06 Å) [IrO₆ octahedron, angles 81 to 96°]", "O1": "1 Cu at 1.89 Å, 1 Ir at 1.93 Å and 1 In at 2.15 Å", "O2": "1 Cu at 2.02 Å, 1 Ir at 2.06 Å and 2 In at 2.17 and 2.21 Å", "O3": "1 Ir at 1.89 Å and 2 Cu at 1.90 and 1.95 Å"}, "shortest_distances_of_other_pairs_Å": {"In–In": 3.17, "In–Ir": 3.2, "Cu–Cu": 3.21, "Cu–In": 3.33, "Cu–Ir": 3.35}, "lowest_mixture_of_other_formulas": [{"formula": "CuIr2O6", "space_group": "P4_2/mnm", "share_of_atoms": 0.45, "formation_energy_eV_per_atom": -0.84, "structure_is_by_analogy": true}, {"formula": "CuO", "space_group": "C2/c", "share_of_atoms": 0.3, "formation_energy_eV_per_atom": -0.771, "structure_is_from": "the Materials Project"}, {"formula": "In2O3", "space_group": "Ia-3", "share_of_atoms": 0.25, "formation_energy_eV_per_atom": -1.851, "structure_is_from": "the Materials Project"}], "energy_above_that_mixture_meV_per_atom": 117}, "structure": {"cell": {"a": 9.578, "b": 9.077, "c": 5.435, "beta": 96.88}, "sites": [["Cu", "8f", 0.1776, 0.0938, 0.3018], ["In", "4e", 0, 0.4103, 0.25], ["Ir", "4e", 0, 0.7748, 0.25], ["O", "8f", 0.109, 0.2407, 0.0726], ["O", "8f", 0.1111, 0.3969, 0.6214], ["O", "8f", 0.1242, 0.0862, 0.6368]], "relaxed_in": "r²SCAN", "before_relaxation": {"source": "a calculated one from the Alexandria database", "space_group": "C2/c", "cell": {"a": 9.697, "b": 9.22, "c": 5.487, "beta": 97.17}, "sites": [["Cu", "8f", 0.1778, 0.0934, 0.304], ["In", "4e", 0, 0.4106, 0.25], ["Ir", "4e", 0, 0.7746, 0.25], ["O", "8f", 0.1085, 0.2412, 0.0734], ["O", "8f", 0.1114, 0.3966, 0.6238], ["O", "8f", 0.1241, 0.0875, 0.6385]]}}, "notes_on_the_results": {"notes": ["The states at the Fermi level are averaged over about 0.1 eV. Its bands overlap so little that this average may be what gives it most of them, so they and the Sommerfeld coefficient are only rough.", "Through its 4 O, Cu shares corners with 2 Cu (Cu–O–Cu 113°), 3 In and 4 Ir. Through its 6 O, In shares edges with 2 In and 3 Ir, and corners with 6 Cu. Through its 6 O, Ir shares edges with 3 In, and corners with 8 Cu.", "The formation energy is relative to fcc Cu, tetragonal In, fcc Ir and O₂ molecules.", "It has no gap, as the valence and conduction bands overlap, by at least 0.04 eV.", "With spin–orbit coupling it has no gap, as the valence and conduction bands touch. Without it there is none, as they overlap by at least 0.04 eV."]}, "run_times": {"relaxation_and_ground_state": ["The learned potential PET-MAD, first guess at the structure, which DFT may not use (20 atoms): 15 s on 4 vCPUs (AMD EPYC).", "Our DFT code, r²SCAN single point, 3 runs (20 atoms): from 19 s (120 k-points, light settings) to 27 s (48 k-points, spin-polarised) on 4 vCPUs (AMD EPYC), summing to 71 s.", "Our DFT code, r²SCAN single point, 10 runs: from 12 s (20 atoms, 120 k-points, spin-polarised, light settings) to 61 s (20 atoms, 405 k-points, spin-polarised) on 16 vCPUs (AMD EPYC), summing to 4.2 min.", "Our DFT code, r²SCAN relaxation, 3 runs (20 atoms, 160 k-points): from 19 s (5 steps) to 52 s (spin-polarised, 5 steps) on 16 vCPUs (AMD EPYC), summing to 94 s.", "Our DFT code, r²SCAN single point with band energies, 3 runs (20 atoms, 405 k-points, spin-polarised): from 55 s (bands at 20 k-points) to 1.9 min (bands at 271 k-points) on 16 vCPUs (AMD EPYC), summing to 3.8 min.", "Our DFT code, r²SCAN single point with density of states (20 atoms, 90 k-points, 720-point k-mesh for the density of states, spin-polarised): 86 s on 16 vCPUs (AMD EPYC).", "Our DFT code, r²SCAN+SOC single point with density of states (20 atoms, 90 k-points, 720-point k-mesh for the density of states): 19 min on 16 vCPUs (AMD EPYC).", "Our DFT code, r²SCAN+SOC single point with band energies (20 atoms, 90 k-points, bands at 11 k-points): 53 s on 16 vCPUs (AMD EPYC).", "Together these used 8.4 vCPU-hours."]}}